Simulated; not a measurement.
{"formula": "LiAlI4", "space_group": "I-4", "property": "band gap", "method": {"name": "HSE06, without phonons or spin–orbit coupling, but for the values that name the coupling", "program": "dft"}, "notes": ["The change that spin–orbit coupling makes to the gap is from HSE06 made self-consistent with it.", "Coordinates of k are in the reciprocal axes of the conventional cell."], "values": {"band_gap_eV": 4.56, "gap_type": "indirect", "valence_top_at": "zone-boundary point k = (0.5, 0.5, 0)", "conduction_bottom_at": "zone-boundary point k = (0, 0, 1)", "least_direct_gap_eV": 4.68, "least_direct_gap_at": "zone-boundary point k = (0.5, 0.5, 0)", "band_gap_with_spin_orbit_eV": 4.28, "least_direct_gap_with_spin_orbit_eV": 4.34}, "structure": {"cell": {"a": 6.295, "c": 11.6}, "sites": [["Li", "2a", 0, 0, 0], ["Al", "2c", 0, 0.5, 0.25], ["I", "8g", 0.226, 0.2514, 0.3734]], "relaxed_in": "r²SCAN+rVV10", "starting_structure": "a calculated one, made by putting other elements into a structure from the Materials Project or the Crystallography Open Database and relaxing it with the learned potential PET-OMat"}, "ground_state": {"method": "r²SCAN+rVV10", "program": "dft", "energy_above_hull_meV_per_atom": 6, "band_gap_eV": 4.02, "band_gap_with_spin_orbit_eV": 3.78, "magnetic_order": "none"}, "notes_on_the_results": {"notes": ["The remaining notes are on the crystal's structure and ground state.", "The crystal lies 6 meV per atom above another structure of this formula, one built by analogy with a form of LiGaI₄, in space group P2_1/c."], "on_the_method": {"known_error": "In our tests on ten ionic halides to which it gave 4 to 6 eV, HSE06 was 1.1 to 2.6 eV narrower than the measured band gap."}}, "run_times": {"this_property": ["HSE06 single point with band energies (6 atoms, 3×3×3 k-mesh, bands at 7 k-points): 8 s on 16 vCPUs (AMD EPYC).", "HSE06 single point (6 atoms, 16 k-points): 5 s on 16 vCPUs (AMD EPYC).", "HSE06+SOC single point (6 atoms, 16 k-points): 17 s on 16 vCPUs (AMD EPYC).", "Together these used 8.0 vCPU-minutes."]}}